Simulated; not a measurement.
{"formula": "Ba2CaRhO6", "space_group": "Fm-3m", "property": "magnetocrystalline anisotropy and orbital moments", "method": {"name": "r²SCAN with spin–orbit coupling, in the projected form, by second variation", "program": "dft", "known_error": "Our tests hardly cover such a crystal, and so don't give its error. r²SCAN has no unique form for spins that can tilt. On 60 random magnets with small cells, in the DFT code but with older PAW data and coarser k-meshes, the spin–orbit part in its multicollinear form, which we trust less, differed from the projected form's by a median of 21%, and had the other sign for 6. In the projected form, second variation came within 10% of self-consistent runs for 56 of the 58 of those that had both."}, "notes": ["These values belong to the calculated collinear order, which may well not be the real one, and another order would have others.", "With 4d and 5d ions we have set three insulators against measurements, whose sizes are uncertain by a factor of two or three. For SrRu₂O₆ and NaOsO₃ r²SCAN gave the measured easy axis, but a smaller size, by up to about five times, or fifteen with canting left out. For (NH₄)₂ReF₆, with rubidium standing in for its ammonium, it gave about twice the size that a powder's susceptibility suggests, and the other sign.", "The anisotropy is for 0 K, and includes the dipolar energy. We haven't tested the orbital moments against measurements.", "The remaining notes are on the crystal's structure and ground state.", "r²SCAN can choose the wrong magnetic order, or give one to a crystal that really has none."], "caution": "Some of these results are doubtful; see the notes after them.", "values": {"anisotropy_constant_MJ_per_m3": 0.25, "anisotropy_energy_meV_per_magnetic_atom": 0.23, "easy_axis": "c", "direction_is_clear_of_the_known_error": null, "orbital_moments_μB": {"spins along c": {"Rh": 0.011, "O": 0.006}, "spins along a": {"Rh": 0.012, "O": 0.006}}}, "structure": {"cell": {"a": 8.346}, "sites": [["Ba", "8c", 0.25, 0.25, 0.25], ["Ca", "4a", 0, 0, 0], ["Rh", "4b", 0.5, 0.5, 0.5], ["O", "24e", 0.2699, 0, 0]], "relaxed_in": "r²SCAN", "starting_structure": "a calculated one from the Alexandria database"}, "ground_state": {"method": "r²SCAN", "program": "dft", "energy_above_hull_meV_per_atom": 0, "magnetic_order": "antiferromagnetic"}, "notes_on_the_results": {"notes": ["In the calculated order, spins are opposed in 2/3 of the Rh–Rh pairs at 5.90 Å and in none at 8.35 Å. The real crystal's pattern can be another.", "These values may be far off, even in sign, since it is an insulator whose Rh has a d orbital of the minority spin that is 54% full.", "Spin–orbit coupling is added to the collinear state by second variation. In r²SCAN the spin moments within atomic spheres are Rh ±1.25, O ±0.17 μB. Without spin–orbit coupling, and on a rough k-mesh, the gap is about 0.4 eV.", "The easy axis comes out as c. Spins at right angles to it, along a, cost 0.228 meV per magnetic atom more, so K = 0.252 MJ/m³. In our tests on insulators semilocal functionals have missed by as much as this K, so which direction is easiest is in some doubt. The order has less symmetry than the crystal, and this is for the domain whose spins are reversed by the shortest step along [011] and kept by that along [110].", "In meV per magnetic atom, the energy along a less that along c is made of +0.239 from spin–orbit coupling in second variation and −0.010 from the dipolar fields between the atoms (without a sample's shape). Half the change in each element's spin–orbit energy is Ba +0.048, Ca +0.001, Rh +0.158, O +0.014. That splits what two elements cause together equally between them, and would add up to the first part if second order were exact.", "Orbital moments are means over a site's atoms, projected on orthogonalised (Löwdin) atomic orbitals, in second variation, and positive where parallel to the atom's spin.", "The dipolar part is summed over the spin density of the run without spin–orbit coupling. It leaves out each atom's field on itself, taking an atom to be all the points that lie nearest to it.", "In its projected form, r²SCAN sees the spin density only along the direction that is being tested, so a tilt of the spins away from that direction has no exchange field.", "The finest k-mesh has 512 points, with a smearing of 0.05 eV. The directions are compared by their free energies at that smearing. The PAW data and the cutoff, of 594 eV, are the defaults of the DFT code.", "The remaining notes are on the crystal's structure and ground state.", "Without a U, the gap in r²SCAN of a compound with moments on an open d shell can be several times too narrow.", "The ground state leaves out spin–orbit coupling, which is strong on Rh, and can change or remove the moments, and with them the order and any gap."]}, "run_times": {"this_property": ["r²SCAN single point (20 atoms, 64 k-points, spin-polarised): 31 s on 4 vCPUs (Intel Xeon).", "NumPy and SciPy, dipolar sum over the spin density: 18 s on 4 vCPUs (Intel Xeon).", "r²SCAN single point with force-theorem magnetic anisotropy, continued from the converged state, 2 runs (20 atoms, 64 k-points, spin-polarised): 1.9 min and 5.2 min (512-point k-mesh for the non-self-consistent bands) on 4 vCPUs (Intel Xeon).", "Together these used 32 vCPU-minutes."]}}